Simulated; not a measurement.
{"title": "The resistivity that dilute Li adds to Mo", "method": "Plane-wave PAW DFT in our DFT code, at 570 eV with a Fermi–Dirac smearing of 0.1 eV. In a small cell of 64 sites, r²SCAN relaxed each defect from one or more shaken starts with no symmetry, and the lowest end was searched for lower electronic and magnetic states in each functional but LAK, which is run without spin, and only where r²SCAN finds no moment. A moment that gains under 0.01 eV is dropped. That form, and up to two within 0.2 eV of it, were then relaxed with their symmetry held in a large cell of 216 sites at the crystal's own lattice, which chose between them. The resistivity is that of a lone defect in the infinite metal, to all orders in the large cell's self-consistent potential (on 4×4×4 k-points), and is averaged over its equivalent sites and orientations. One at.% is one defect for each 100 of the crystal's atoms. PBEsol, RPBE and LAK take the same structure, scaled to their own volume of the crystal. It's the cold, dilute limit, with no phonons, clusters or Kondo effect, and with no spin–orbit coupling unless that is named.", "our tests": "In our r²SCAN tests on about ten symmetric defects in six good metals, a denser mesh or a smearing of 0.04 eV changed the resistivity by at most 2%, and a cell of half the size by at most 4% (or 5% for one very weak scatterer). On 28 impurities' places, about twice as many fresh starts of the same kinds found nothing lower by more than about 0.01 eV, but other kinds of start often did. The functionals' spread is no bound on the error. Where H, B, C, N, O, F, P, S, Cl or Ar stands for a host atom, it was also searched from farther off that site. That found a lower form or pair at about one site in five, as their records say. Other guests had that search only in a few roomy hosts. About 600 of the searched sites also had a wider search in VASP, which led to a still lower form or pair at about 4% of them, so some of the rest probably have one too.", "lab check": "This method passed its lab check on elemental metals. The main method differed from the measured residual resistivities of 67 solutes and vacancies, in 12 elemental metals, by 30% on average, where our limit for passing is 35%. The 6 vacancies were off by a factor of 1.6 on average (5 too high), and the 12 solutes in cobalt by a factor of 1.6 on average (11 too low). The worst was a magnetic solute, too low by a factor of 4.9 in r²SCAN, but within a quarter in three other functionals. The main method differed from 6 less certain values, among them Ru's only two, by a factor of 2.3 on average. We found no measurement for Rh, Ir or a compound.", "host": {"formula": "Mo", "structure": "bcc", "space group": "Im-3m (229)", "a, b and c in r²SCAN, Å": [3.151, 3.151, 3.151]}, "defects": [{"defect": "Li on the Mo site", "the added resistivity in the dilute limit, in µΩ·cm per at.%, as a mean over directions": {"r²SCAN": 4.12, "PBEsol": 3.99, "RPBE": 4.09, "LAK": 4.48}, "the methods' range, as % of their mean": 12, "that resistivity from the small cell, in r²SCAN": {"relaxed": 4.17, "with the host's atoms left on their sites": 4.06}, "the relaxed defect, in r²SCAN": {"nearest atoms' distances from it, Å (and those of their sites in the perfect crystal)": ["8 Mo at 2.75 (2.73)", "6 Mo at 3.11 (3.15)"], "largest move of a host atom, Å": 0.04, "swelling of the crystal at a fixed number of sites, Å³, from the stress": -3.0, "Bader charge, e": 0.83}, "search": {"starts": 1}, "doubts": ["Some of these results are doubtful; see the notes after them."], "notes_on_the_results": {"doubts": ["Its r²SCAN energy of formation is about 0.3 eV lower than in the small cell, and so may not have converged."]}}], "series": ["The resistivity of Li in place of an atom in conductors for wiring", "The resistivity of foreign atoms on the Mo site of Mo"], "structures, in r²SCAN": {"crystal": {"primitive vectors, Å": [[-1.5755, 1.5755, 1.5755], [1.5755, -1.5755, 1.5755], [1.5755, 1.5755, -1.5755]], "atoms, Å": ["Mo 0 0 0"], "supercell, in primitive vectors": [[6, 0, 0], [0, 6, 0], [0, 0, 6]]}, "Li on the Mo site": {"place in the crystal, Å": [0.0, 0.0, 0.0], "nearest atoms, from there": ["Li 0 0 0", "Mo 1.587 1.587 -1.587", "Mo -1.587 -1.587 1.587", "Mo 1.587 -1.587 1.587", "Mo -1.587 1.587 -1.587", "Mo -1.587 1.587 1.587", "Mo 1.587 1.587 1.587", "Mo 1.587 -1.587 -1.587", "Mo -1.587 -1.587 -1.587", "Mo 3.107 0 0", "Mo -3.107 0 0", "Mo 0 3.107 0", "Mo 0 0 3.107", "Mo 0 -3.107 0", "Mo 0 0 -3.107", "Mo 0 -3.151 3.151", "Mo 0 3.151 -3.151", "Mo -3.151 0 3.151", "Mo 3.151 3.151 0", "Mo 3.151 0 3.151", "Mo -3.151 3.151 0", "Mo 0 3.151 3.151", "Mo 0 -3.151 -3.151", "Mo 3.151 0 -3.151", "Mo 3.151 -3.151 0", "Mo -3.151 0 -3.151", "Mo -3.151 -3.151 0"]}}, "run_times": ["r²SCAN relaxation of the perfect crystal in our DFT code (1 atoms): 5 s on 8 vCPUs (AMD EPYC).", "r²SCAN relaxations from several starts, without symmetry, in our DFT code (64 atoms): 1,904 s on 16 vCPUs (Intel Xeon).", "r²SCAN search for lower electronic states in our DFT code (64 atoms): 793 s on 16 vCPUs (Intel Xeon 6975P-C).", "PBEsol stresses of the perfect crystal, for its volume, in our DFT code (1 atoms): 10 s on 8 vCPUs (AMD EPYC).", "PBEsol search for lower electronic states in our DFT code (64 atoms): 312 s on 16 vCPUs (Intel Xeon 6975P-C).", "RPBE stresses of the perfect crystal, for its volume, in our DFT code (1 atoms): 6 s on 8 vCPUs (AMD EPYC).", "RPBE search for lower electronic states in our DFT code (64 atoms): 337 s on 16 vCPUs (AMD EPYC).", "r²SCAN relaxation in our DFT code (216 atoms): 323 s on 16 vCPUs (Intel Xeon).", "r²SCAN residual resistivity in our DFT code, 3 runs (64 to 216 atoms): 72 to 1,421 s each on 16 vCPUs (Intel Xeon, Intel Xeon 6975P-C).", "PBEsol residual resistivity in our DFT code (216 atoms): 1,022 s on 16 vCPUs (Intel Xeon).", "RPBE residual resistivity in our DFT code (216 atoms): 593 s on 16 vCPUs (Intel Xeon 6975P-C).", "LAK stresses of the perfect crystal, for its volume, in our DFT code (1 atoms): 7 s on 8 vCPUs (AMD EPYC).", "LAK residual resistivity in our DFT code (216 atoms): 736 s on 16 vCPUs (Intel Xeon).", "r²SCAN single point on the perfect supercell in our DFT code, 2 runs (64 to 216 atoms): 11 to 58 s each on 16 vCPUs (AMD EPYC).", "PBEsol single point on the perfect supercell in our DFT code (216 atoms): 51 s on 16 vCPUs (AMD EPYC).", "RPBE single point on the perfect supercell in our DFT code (216 atoms): 58 s on 16 vCPUs (AMD EPYC).", "r²SCAN stresses of the perfect crystal, for its volume, in our DFT code (1 atoms): 6 s on 8 vCPUs (AMD EPYC)."]}